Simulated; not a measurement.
{"formula": "Sc5CoCu2", "space_group": "Pbam", "property": "Bader charges", "method": {"name": "r²SCAN, with Bader's analysis of the density", "program": "our DFT code", "known_error": "In our tests on over 100 crystals, our DFT code's and VASP's mean charges of an element differed by 0.01 e in the median, and by about 0.3 e at most, in perchlorates, where our DFT code's match a calculation with all the electrons."}, "notes": ["Sites are numbered by element in the order of the structure's list, and are given only where an element's atoms differ by 0.05 e or more.", "A Bader charge is not an oxidation state: in a salt it's usually smaller, and in an alloy it also counts how the atoms share the space.", "Our own script averages the atoms' charges, and gives any maximum of the density on a bond between two like atoms of a non-metal or metalloid to those atoms.", "Electrons between the atoms, as in an electride, count as an atom's unless the density has a maximum there.", "The remaining notes are on the crystal's structure and ground state.", "r²SCAN puts the magnetic metals Cr, Fe and Co too low in energy beside many of their compounds, so one that has been made can seem unstable, most of all where that element is among its competing phases."], "caution": "The crystal's structure or ground state is in some doubt; see the notes after the results.", "structure": {"cell": {"a": 6.026, "b": 10.748, "c": 4.55}, "sites": [["Sc", "2a", 0, 0, 0], ["Sc", "4g", 0.1448, 0.2902, 0], ["Sc", "4h", 0.1727, 0.6012, 0.5], ["Co", "2c", 0, 0.5, 0], ["Cu", "4h", 0.1105, 0.8623, 0.5]], "relaxed_in": "r²SCAN", "starting_structure": "a calculated one from the Alexandria database"}, "values": {"mean_charges_e": {"Sc": 1.32, "Co": -2.62, "Cu": -1.98}, "charges_of_unlike_sites_e": {"Sc1": 1.38, "Sc2": 1.25, "Sc3": 1.36}, "mean_basin_volumes_Å3": {"Sc": 12.9, "Co": 29.1, "Cu": 26.9}}, "ground_state": {"method": "r²SCAN", "program": "our DFT code", "energy_above_hull_meV_per_atom": 53, "magnetic_order": "ferrimagnetic", "kind_of_order_is_decided_in_this_method": false}, "notes_on_the_results": {"notes": ["The remaining notes are on the crystal's structure and ground state.", "The magnetic order is undecided, since the lowest states are too close to rank with confidence. DFT often gives a metal weak moments that the real one lacks, so this one's may not be real."]}, "run_times": {"this_property": ["Our DFT code, r²SCAN single point with Bader charges, 2 runs (16 atoms, 288 k-points, spin-polarised): 91 s to 3.2 min each on 16 vCPUs (AMD EPYC)."]}}